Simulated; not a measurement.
{"formula": "PrCoAl4", "space_group": "Pmma", "property": "orbital make-up of the electronic states", "method": {"name": "r²SCAN, with Löwdin's projections of the states", "program": "our DFT code", "known_error": "In our tests on 61 crystals, our DFT code and VASP agreed within 0.05 eV on a centre and 1 point on a share nine times in ten, but another choice of orbitals often changes a share by 10 to 60% of itself, and typically moves a centre by 0.1 eV, or by 0.3 for an early metal's d and 0.7 for a metal's p."}, "notes": ["Our DFT code projects the states on free atoms' orbitals, made orthogonal by Löwdin's method, and our own script averages over energy, so counts and shares are approximate.", "A shell's centre is the mean energy of the middle 80% of its filled states, over all its element's atoms, and its marks are the means around their 10% and 90% points. Its count includes its share of the bonds, so a formally empty shell has one too.", "Energies are from the Fermi level, and states are counted down to −12 eV, or −17 for Pr 5d and Al 3p. A shell may have gaps between its marks, so its centre is a mean and needn't be a level. Weight in a distant band can pull a mark far out, and the centre too.", "Densities of states are of both spins, and are converged to about 5%, except beside narrow peaks and in dips. Those at the Fermi level are averaged over about 0.1 eV, so beside a steep edge they take in its tail.", "The rest of the states lies in shells that aren't named, such as most elements' outer s, or in no orbital, as between the atoms. Most metals' empty p shells aren't projected on, so their neighbours' counts and shares take in part of that weight.", "The d shell of Pr is wide enough to take in part of the neighbours' states, so its weight in the filled states and at the Fermi level can be too high.", "The remaining notes are on the crystal's structure and ground state.", "Pr is calculated as trivalent, with its 4f electrons held in the core, so their moment and levels are left out. Its PAW file is pslibrary's, regenerated with an added f projector that was set by agreement with VASP.", "r²SCAN puts the magnetic metals Cr, Fe and Co too low in energy beside many of their compounds, so one that has been made can seem unstable, most of all where that element is among its competing phases."], "caution": "The crystal's structure or ground state is in some doubt; see the notes after the results.", "values": {"filled_shells": {"Pr 5d": {"electrons_per_atom": 2.5, "centre_eV": -2.64, "lower_mark_eV": -5.8, "upper_mark_eV": -0.8}, "Co 3d": {"electrons_per_atom": 8.1, "centre_eV": -2.17, "lower_mark_eV": -3.6, "upper_mark_eV": -1.1}, "Al 3p": {"electrons_per_atom": 2.1, "centre_eV": -3.67, "lower_mark_eV": -7.8, "upper_mark_eV": -1.1}}, "states_at_the_fermi_level_per_eV_per_atom": 0.24, "mean_states_per_eV_per_atom_in_ranges_from_the_fermi_level": {"−1.5 to 0 eV": 0.46, "−0.3 to 0 eV": 0.14, "0 to 0.3 eV": 0.47, "0 to 1.5 eV": 0.5}, "shares_at_the_fermi_level_percent": {"Pr 5d": 36, "Co 3d": 28, "Al 3p": 27, "the rest": 9}, "states_at_the_fermi_level_per_eV_per_atom_of_its_element": {"Pr 5d": 0.51, "Co 3d": 0.4, "Al 3p": 0.097}}, "structure": {"cell": {"a": 7.661, "b": 4.02, "c": 6.911}, "sites": [["Pr", "2e", 0.25, 0, 0.3855], ["Co", "2e", 0.25, 0, 0.8194], ["Al", "2a", 0, 0, 0], ["Al", "2f", 0.25, 0.5, 0.0414], ["Al", "4j", 0.0718, 0.5, 0.7053]], "relaxed_in": "r²SCAN", "starting_structure": "a calculated one from the Materials Project"}, "ground_state": {"method": "r²SCAN", "program": "our DFT code", "energy_above_hull_meV_per_atom": 3, "magnetic_order_without_4f_moments": "none"}, "notes_on_the_results": {"notes": ["Within 1.5 eV of the Fermi level the density of states, per eV and atom and averaged over about 0.1 eV, is highest (0.93) at −1.45 eV. Within 1.5 eV of the Fermi level it is lowest (0.13) at −0.20 eV.", "The remaining notes are on the crystal's structure and ground state.", "Learned potentials relaxed some other structures of this formula and put them higher, and DFT didn't calculate them, so one may still be lower."]}, "run_times": {"this_property": ["Our DFT code, r²SCAN single point with density of states (12 atoms, 225 k-points, 1,440-point k-mesh for the density of states): 26 s on 16 vCPUs (AMD EPYC)."]}}